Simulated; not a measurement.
{"formula": "RbAcHgSe3", "space_group": "P2_1/m", "property": "relaxed structure and formation energy", "method": {"name": "r²SCAN+rVV10", "program": "dft", "known_error": "On compounds with a large volume per atom in our tests, it missed measured formation enthalpies by 0.06 eV per atom and volumes by 1.7% on average."}, "notes": ["The values with spin–orbit coupling rest on a further run, with no atom moved. All the others leave it out.", "The hull is built from a list of measured and predicted phases of these elements, in the same method. Most of those were relaxed by a learned potential and then loosely by DFT, which in a few left the potential's cell as it was.", "A label such as Se1 counts that element's sites, in the structure's order.", "Our list of phases has no other structure of this formula, so none was compared.", "Actinium has no stable isotope, so this crystal is radioactive.", "The gap in r²SCAN+rVV10 is typically 20 to 30% too narrow, by our tests."], "caution": "Some of these results are doubtful; see the notes after them.", "values": {"formation_energy_eV_per_atom": -1.463, "energy_above_hull_meV_per_atom": 29, "cohesive_energy_eV_per_atom": 3.72, "band_gap_eV": 1.4, "gap_is_direct": false, "least_direct_gap_eV": 1.51, "density_g_per_cm3": 6.6, "volume_Å3_per_atom": 31.43, "magnetic_order": "none", "formation_energy_with_spin_orbit_eV_per_atom": -1.464, "band_gap_with_spin_orbit_eV": 1.33, "least_direct_gap_with_spin_orbit_eV": 1.42, "dimensions_of_bonding": 3, "is_polar": false, "nearest_neighbours_Å": {"Hg–Se": 2.61, "Ac–Se": 3.06, "Rb–Se": 3.43}, "neighbours": {"Rb": "7 Se at 3.43 to 3.67 Å", "Hg": "4 Se (1 at 2.61, 2 at 2.70 and 1 at 2.87 Å) [HgSe₄ tetrahedron, angles 102 to 115°]", "Ac": "7 Se at 3.06 to 3.55 Å", "Se1": "1 Hg at 2.61 Å, 3 Ac (2 at 3.18 and 1 at 3.25 Å) and 2 Rb at 3.62 Å", "Se2": "3 Ac (1 at 3.06 and 2 at 3.07 Å) and 2 Rb at 3.43 Å", "Se3": "3 Hg (2 at 2.70 and 1 at 2.87 Å), 1 Ac at 3.55 Å and 3 Rb (2 at 3.58 and 1 at 3.67 Å)"}, "shortest_distances_of_other_pairs_Å": {"Hg–Hg": 3.51, "Rb–Hg": 3.89, "Hg–Ac": 3.92}, "lowest_mixture_of_other_formulas": [{"formula": "Rb2Hg3Se4", "space_group": "Ibam", "share_of_atoms": 0.5, "formation_energy_eV_per_atom": -0.714, "structure_is_from": "the Materials Project"}, {"formula": "RbAc5Se8", "space_group": "I-4", "share_of_atoms": 0.389, "formation_energy_eV_per_atom": -2.32, "structure_is_from": "Alexandria"}, {"formula": "RbAcSe2", "space_group": "R-3m", "share_of_atoms": 0.111, "formation_energy_eV_per_atom": -2.092, "structure_is_by_analogy": true}], "energy_above_that_mixture_meV_per_atom": 29}, "structure": {"cell": {"a": 7.983, "b": 4.555, "c": 10.479, "beta": 98.16}, "sites": [["Rb", "2e", 0.3166, 0.25, 0.3283], ["Hg", "2e", 0.0656, 0.25, 0.6245], ["Ac", "2e", 0.7447, 0.25, 0.0863], ["Se", "2e", -0.0233, 0.25, 0.855], ["Se", "2e", 0.4831, 0.25, 0.8431], ["Se", "2e", 0.7761, 0.25, 0.4278]], "relaxed_in": "r²SCAN+rVV10", "before_relaxation": {"source": "a calculated one from the Alexandria database", "space_group": "P2_1/m", "cell": {"a": 9.489, "b": 4.544, "c": 10.578, "beta": 104.53}, "sites": [["Rb", "2e", 0.2065, 0.25, 0.2371], ["Hg", "2e", 0.0891, 0.25, 0.614], ["Ac", "2e", 0.6728, 0.25, 0.1464], ["Se", "2e", 0.0998, 0.25, 0.8659], ["Se", "2e", 0.547, 0.25, 0.8483], ["Se", "2e", 0.7911, 0.25, 0.4677]]}}, "notes_on_the_results": {"notes": ["DFT reaches this structure both by itself and after a learned potential has taken the relaxation's first steps. No distortion of lower symmetry was looked for, except any that an order of spins or orbitals brings, so the crystal may be unstable against one.", "The crystal's relaxation moved far from the starting structure.", "Through its 4 Se, Hg shares edges with 2 Hg and 2 Ac, and corners with 2 Hg (Hg–Se–Hg 115°) and 2 Ac. Through its 7 Se, Ac shares edges with 2 Hg and 6 Ac, and corners with 2 Hg. That count leaves out Rb.", "The formation energy is relative to bcc Rb, solid Hg, fcc Ac and trigonal Se.", "No moments survive from a start with parallel spins.", "The band gap is indirect, from a point near k = (0, 0.22, 0) to the zone-boundary point k = (0.5, 0, −0.5). The least direct gap lies at Γ. Here k is in the reciprocal axes of the conventional cell."]}, "run_times": {"relaxation_and_ground_state": ["The learned potential PET-MAD, first guess at the structure, which DFT may not use (12 atoms): 16 s on 4 vCPUs (Intel Xeon).", "r²SCAN+rVV10 single point, 3 runs (12 atoms): from 52 s (18 k-points) to 3.2 min (30 k-points, spin-polarised) on 4 vCPUs (Intel Xeon), summing to 6.9 min.", "r²SCAN+rVV10 single point (12 atoms, 96 k-points): 26 s on 16 vCPUs (Intel Xeon).", "r²SCAN+rVV10 relaxation, unconverged (12 atoms, 30 k-points, 30 steps): 8.1 min on 16 vCPUs (Intel Xeon).", "r²SCAN+rVV10 relaxation, 4 runs (12 atoms): from 26 s (30 k-points, 2 steps) to 3.1 min (30 k-points, 25 steps) on 16 vCPUs, summing to 5.6 min.", "r²SCAN+rVV10 single point with band energies, 2 runs (12 atoms, 30 k-points): 32 s (bands at 38 k-points) and 42 s (bands at 70 k-points) on 16 vCPUs (Intel Xeon).", "r²SCAN+rVV10 single point with band energies (12 atoms, 30 k-points, bands at 9 k-points): 65 s on 4 vCPUs (Intel Xeon).", "r²SCAN+rVV10+SOC single point with band energies (12 atoms, 18 k-points, bands at 15 k-points): 2.0 min on 16 vCPUs (Intel Xeon).", "Together these used 5.2 vCPU-hours."]}}